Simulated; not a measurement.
{"formula": "CuPdF5", "space_group": "P1", "property": "orbital make-up of the electronic states", "method": {"name": "r²SCAN+U+rVV10 (U = 3 eV on Cu), with Löwdin's projections of the states", "program": "our DFT code", "known_error": "In our tests on eleven compounds of Cr to Ni, VASP's U, which acts on other orbitals than our DFT code's, gave the d states 1 to 9 points more of the valence edge, in one made the lowest empty state another band's, and moved the d states' centre up by up to 0.4 eV and the anion's p down by up to 0.6 in the five where those were compared, while another choice of orbitals often changes a share by 10 to 60% of itself."}, "notes": ["Our DFT code projects the states on free atoms' orbitals, made orthogonal by Löwdin's method, and our own script averages over energy, so counts and shares are approximate.", "A shell's centre is the mean energy of the middle 80% of its filled states, over all its element's atoms, and its marks are the means around their 10% and 90% points. Its count includes its share of the bonds, so a formally empty shell has one too.", "What a shell has below the lowest energy that is counted, as in the 2s bands of N, O and F, is left out, so its count can be short.", "Energies are from the valence-band top, and states are counted down to −12 eV. A shell may have gaps between its marks, so its centre is a mean and needn't be a level. Weight in a distant band can pull a mark far out, and the centre too.", "The U lowers the filled states of the shell that it acts on and raises the empty ones, so these figures depend on its size.", "The shares of the highest filled and the lowest empty state are means over any states that are degenerate with them. Those within 0.3 eV can differ, since a flatter band nearby can outweigh that state.", "The rest of the states lies in shells that aren't named, such as most elements' outer s, or in no orbital, as between the atoms. Most metals' empty p shells aren't projected on, so their neighbours' counts and shares take in part of that weight.", "The remaining notes are on the crystal's structure and ground state.", "r²SCAN+U+rVV10 can choose the wrong magnetic order, or give one to a crystal that really has none.", "Where Cu is beyond divalent, the gap and the moments can be false: r²SCAN with a U gave both to LaCuO₃, whose films are paramagnetic metals (Wang et al., arXiv:2504.07369, 2025)."], "caution": "The crystal's structure or ground state is in some doubt; see the notes after the results.", "structure": {"cell": {"a": 5.227, "b": 5.493, "c": 6.28, "alpha": 89.38, "beta": 84.74, "gamma": 69.57}, "sites": [["Cu", "1a", 0, 0, 0], ["Cu", "1a", 0.0152, 0.0021, 0.4998], ["Pd", "1a", 0.3854, 0.3819, 0.2201], ["Pd", "1a", 0.6144, 0.6285, 0.7768], ["F", "1a", 0.0776, 0.7074, 0.3117], ["F", "1a", 0.0891, 0.1654, 0.2474], ["F", "1a", 0.2928, 0.4827, 0.928], ["F", "1a", 0.3412, 0.9664, 0.8688], ["F", "1a", 0.4851, 0.2711, 0.4989], ["F", "1a", 0.5027, 0.7441, 0.5002], ["F", "1a", 0.6572, 0.0427, 0.1304], ["F", "1a", 0.7104, 0.5262, 0.0671], ["F", "1a", 0.9144, 0.8434, 0.7455], ["F", "1a", 0.923, 0.3039, 0.6828]], "relaxed_in": "r²SCAN+U+rVV10 (U = 3 eV on Cu)", "starting_structure": "a calculated one from the Alexandria database"}, "values": {"filled_shells": {"Cu 3d": {"electrons_per_atom": 9.1, "centre_eV": -3.56, "lower_mark_eV": -6.2, "upper_mark_eV": -1.9}, "Pd 4d": {"electrons_per_atom": 7.9, "centre_eV": -2.52, "lower_mark_eV": -5.8, "upper_mark_eV": -0.3}, "F 2p": {"electrons_per_atom": 5.6, "centre_eV": -3.59, "lower_mark_eV": -6.0, "upper_mark_eV": -1.2}}, "shares_within_0.3_eV_of_the_valence_band_top_percent": {"Pd 4d": 49, "F 2p": 46, "Cu 3d": 2, "the rest": 3}, "shares_within_0.3_eV_of_the_conduction_band_bottom_percent": {"Pd 4d": 62, "F 2p": 27, "Cu 3d": 6, "the rest": 6}, "shares_of_the_highest_filled_state_percent": {"F 2p": 48, "Pd 4d": 46, "Cu 3d": 3, "the rest": 3}, "shares_of_the_lowest_empty_state_percent": {"Pd 4d": 64, "F 2p": 24, "Cu 3d": 5, "the rest": 6}}, "ground_state": {"method": "r²SCAN+U+rVV10", "program": "our DFT code", "energy_above_hull_meV_per_atom": 101, "magnetic_order": "ferrimagnetic"}, "notes_on_the_results": {"notes": ["The remaining notes are on the crystal's structure and ground state.", "The crystal's relaxation began in space group C2/c with 14 atoms in the primitive cell, and didn't keep that symmetry.", "Its opposed Cu and Pd moments are equal, as in an antiferromagnet, and it counts as ferrimagnetic only because no symmetry relates their sites.", "The pattern of the opposed spins is in doubt, since the order that was lowest in rougher runs seems to lack a change of structure by which the ground state gained.", "The electrons with a U may settle in several states, and this is the lowest that a search found in this cell.", "The crystal has moments on Pd, which has no U, and in our tests on such compounds the gap in r²SCAN+U+rVV10 was typically a third of HSE06's."]}, "run_times": {"this_property": ["Our DFT code, r²SCAN+U+rVV10 single point with density of states (28 atoms, 60 k-points, 594-point k-mesh for the density of states, spin-polarised): 16 min on 16 vCPUs (Intel Xeon)."]}}